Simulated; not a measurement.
{"formula": "ZrWAl", "space_group": "R-3m", "property": "relaxed structure and formation energy", "method": {"name": "r²SCAN", "program": "dft", "known_error": "On alloys and other crystals with few anions or none in our tests, it missed measured formation enthalpies by 0.05 eV per atom and volumes by 1.5% on average. Its competing phases and elements may have used any of our builds. Put on one zero, their energies agreed within 0.13 meV per atom in nine of ten, but about one magnetic run in fifty ended in another state."}, "notes": ["A learned potential took the relaxation's first steps, and DFT finished it. No distortion of lower symmetry was looked for, except any that an order of spins or orbitals brings, so the crystal may be unstable against one.", "The values with spin–orbit coupling rest on a further run, with no atom moved and the spins started along c. All the others leave it out.", "The hull is built from a list of measured and predicted phases of these elements, in the same method. Most of those were relaxed by a learned potential and then loosely by DFT, which in a few left the potential's cell as it was.", "In our tests the cohesive energies of 22 transition metals missed by 0.4 eV per atom on average, and a compound carries its elements' errors in proportion.", "The states at the Fermi level are averaged over about 0.1 eV.", "A label such as Zr1 counts that element's sites, in the structure's order.", "The formation energy is relative to ω-Zr (lower in r²SCAN than its usual form), bcc W and fcc Al.", "Our list of phases has no other structure of this formula, so none was compared."], "caution": "Some of these results are doubtful; see the notes after them.", "structure": {"cell": {"a": 5.366, "c": 39.468}, "sites": [["Zr", "6c", 0, 0, 0.2348], ["Zr", "6c", 0, 0, 0.3225], ["Zr", "6c", 0, 0, 0.4582], ["W", "3a", 0, 0, 0], ["W", "6c", 0, 0, 0.1118], ["W", "9d", 0.5, 0, 0.5], ["Al", "18h", 0.1663, 0.8337, 0.6112]], "relaxed_in": "r²SCAN", "before_relaxation": {"source": "a calculated one from the Alexandria database", "space_group": "R-3m", "cell": {"a": 5.372, "c": 39.727}, "sites": [["Zr", "6c", 0, 0, 0.2347], ["Zr", "6c", 0, 0, 0.3222], ["Zr", "6c", 0, 0, 0.4582], ["W", "3a", 0, 0, 0], ["W", "6c", 0, 0, 0.1116], ["W", "9d", 0.5, 0, 0.5], ["Al", "18h", 0.166, 0.834, 0.6112]]}}, "values": {"formation_energy_eV_per_atom": -0.309, "energy_above_hull_meV_per_atom": 62, "cohesive_energy_eV_per_atom": 6.06, "band_gap_eV": 0.0, "states_at_fermi_level_per_eV_per_atom": 0.49, "unenhanced_sommerfeld_coefficient_mJ_per_K2_per_mol_of_atoms": 1.16, "density_g_per_cm3": 9.17, "volume_Å3_per_atom": 18.23, "magnetic_order": "ferromagnetic", "kind_of_order_is_decided_in_this_method": false, "net_moment_μB_per_formula_unit": 0.27, "formation_energy_with_spin_orbit_eV_per_atom": -0.302, "band_gap_with_spin_orbit_eV": 0.0, "states_at_fermi_level_with_spin_orbit_per_eV_per_atom": 0.56, "dimensions_of_bonding": 3, "is_polar": false, "nearest_neighbours_Å": {"W–W": 2.66, "Al–Al": 2.68, "W–Al": 2.68, "Zr–Al": 3.04, "Zr–W": 3.1}, "neighbours": {"Zr1": "6 W (3 at 3.10 and 3 at 3.14 Å), 6 Al at 3.18 Å and 4 Zr (3 at 3.27 and 1 at 3.46 Å)", "Zr2": "9 Al (3 at 3.04 and 6 at 3.21 Å), 3 W at 3.13 Å and 4 Zr (3 at 3.21 and 1 at 3.46 Å)", "Zr3": "9 W (3 at 3.14 and 6 at 3.15 Å), 3 Al at 3.15 Å and 4 Zr (3 at 3.27 and 1 at 3.30 Å)", "W1": "6 Al at 2.68 Å and 6 Zr at 3.13 Å [icosahedron]", "W2": "3 W at 2.66 Å, 3 Al at 2.71 Å and 6 Zr at 3.14 Å [icosahedron]", "W3": "6 W (2 at 2.66 and 4 at 2.68 Å) and 6 Zr (2 at 3.10 and 4 at 3.15 Å) [icosahedron]", "Al": "4 Al (2 at 2.68 and 2 at 2.69 Å), 2 W at 2.68 and 2.71 Å and 6 Zr at 3.04 to 3.21 Å [icosahedron]"}, "lowest_mixture_of_other_formulas": [{"formula": "ZrAl2", "space_group": "P6_3/mmc", "share_of_atoms": 0.5, "formation_energy_eV_per_atom": -0.607, "structure_is_from": "the Materials Project"}, {"formula": "ZrW2", "space_group": "Fd-3m", "share_of_atoms": 0.5, "formation_energy_eV_per_atom": -0.135, "structure_is_from": "the Materials Project"}], "energy_above_that_mixture_meV_per_atom": 62}, "notes_on_the_results": {"notes": ["Another state ties with parallel spins, which are shown by convention.", "The magnetic order is undecided, since the lowest states are too close to rank with confidence. DFT often gives a metal weak moments that the real one lacks, so this one's may not be real."]}, "run_times": {"relaxation_and_ground_state": ["The learned potential PET-MAD, first guess at the structure, which DFT may not use (18 atoms): 13 s on 4 vCPUs (Intel Xeon).", "r²SCAN single point, 8 runs (18 atoms): from 15 s (98 k-points, light settings) to 74 s (98 k-points, spin-polarised, light settings) on 4 vCPUs (Intel Xeon), summing to 5.8 min.", "r²SCAN single point, 16 runs (spin-polarised): from 8 s (18 atoms, 128 k-points, light settings) to 2.8 min (36 atoms, 72 k-points, light settings) on 16 vCPUs, summing to 11 min.", "r²SCAN relaxation (18 atoms, 121 k-points, spin-polarised, 6 steps): 29 s on 16 vCPUs (AMD EPYC).", "r²SCAN single point with band energies (18 atoms, 338 k-points, bands at 94 k-points, spin-polarised): 38 s on 16 vCPUs (AMD EPYC).", "r²SCAN single point with density of states (18 atoms, 64 k-points, 512-point k-mesh for the density of states, spin-polarised): 17 s on 16 vCPUs (AMD EPYC).", "r²SCAN+SOC single point with density of states (18 atoms, 64 k-points, 512-point k-mesh for the density of states): 49 s on 16 vCPUs (AMD EPYC).", "Together these used 3.9 vCPU-hours."]}}